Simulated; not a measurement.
{"material": "Pm-3m LaPd₃(110) on Pm-3n Nb₃Sn(110)", "family": "joints between two conductors", "design": {"substrate": "Nb3Sn", "film": "LaPd3", "fit": 1}, "method": "One abrupt interface between two stoichiometric slabs in vacuum, at 0 K, with the film strained to the substrate. Indices are on the axes of each space group's standard setting. Each crystal was relaxed beforehand in r²SCAN+rVV10 in VASP. The learned potential PET-MAD ranked its faces and endings, and with D3 chose the arrangement, and but for magnetic metals and some other magnets set the film's thinning and inner displacements and each slab's far face, which DFT holds as they are. r²SCAN+rVV10 in our DFT code (PAW, 480 eV, dipole correction) relaxed up to 6 Å on each side of the interface, and the same atoms of each slab alone, for up to three pairs of endings. The values are those of the pair with the highest work of separation less the cost of its two cuts, which is the potential's less what the bare slabs gain in DFT.", "check_against_measurements": {"summary": "The works were compared with published values for 30 pairs. The 6 pairs of solid elements, whose values rest on estimated surface energies, were 0.27 J/m² off (root mean square), but the 24 of a metal on a carbide, nitride or boride, mostly measured as liquid drops and then raised by 28% (the median by which the solid metals' calculated surface energies exceed their liquids' measured surface tensions), were 1.3 J/m² too high on average, and their differences hardly beat predicting none (1.15 against 1.26 J/m²). The work functions of 41 faces, nearly all of elements, were 0.31 eV off, and 0.11 eV too low on average. Works between other compounds, and the distance, are unchecked. About a fifth of the library was added after this comparison: most of its magnets, ordered alloys and semimetals, every crystal of over 24 atoms, and those with Pr, Nd or a noble gas.", "properties": {"work of separation": {"bar": "missed, with an error in a change of 1.18 J/m², against a bar of 0.45 and 1.44 for predicting no change", "least_change_taken_as_resolved": "1.45 J/m²"}, "contact potential": {"bar": "missed, with an error in a change of 0.41 eV, against a bar of 0.30 and 0.82 for predicting no change", "least_change_taken_as_resolved": "0.45 eV"}}}, "warnings": ["Nothing tests how far the two crystals would react in time, or whether this interface could be grown. Other faces, endings or oxygen contents can give very different values."], "substrate": {"formula": "Nb3Sn", "space_group": "Pm-3n", "lattice_lengths_A": [5.291, 5.291, 5.291], "face": "(110)", "cells_in_the_ending": 1, "outer_planes_before_relaxing": "Nb₂, Nb₂ at 0.9 Å, Nb₂ at 1.9 Å, Sn₂ at 2.8 Å", "on_the_relaxed_bare_face": "each element's outermost atom lies at a depth of 0.0 Å for Nb and 2.7 Å for Sn", "bare_work_function_eV": 3.74}, "film": {"formula": "LaPd3", "space_group": "Pm-3m", "lattice_lengths_A": [4.184, 4.184, 4.184], "face": "(110)", "cells_in_the_ending": 1, "outer_planes_before_relaxing": "Pd₂, LaPd at 1.5 Å, Pd₂ at 3.0 Å", "on_the_relaxed_bare_face": "each element's outermost atom lies at a depth of 0.0 Å for Pd and 1.0 Å for La", "note": "The lattice lengths are the unstrained crystal's, and the bare levels the strained film's.", "bare_work_function_eV": 4.18}, "fit": "3 cells of LaPd₃(110) on 2 of Nb₃Sn(110), with [1-11] along [1-10], in 79.2 Å² and 112 atoms; the film is strained by +3.3% and +3.3% in the plane and −2.3% along its normal", "values": {"work_of_separation_J_per_m2": 3.98, "shortest_distance_across_A": 2.58, "contact_potential_eV": 0.44}, "standard_errors": {}, "definitions": {"work_of_separation_J_per_m2": "The energy to part the interface into two relaxed slabs, with the film still strained.", "shortest_distance_across_A": "The shortest distance between an atom of the substrate and one of the film.", "contact_potential_eV": "The film's work function less the substrate's, on the bare faces that join."}, "search": ["the learned potential PET-MAD, with D3's dispersion, relaxed 80 placings of 9 pairs of endings, and has a work of separation of 4.20 J/m² for this one", "Nb₃Sn ends, before relaxing and in one cell of its face, in Nb₂, Nb₂ at 0.9 Å, Nb₂ at 1.9 Å, Sn₂ at 2.8 Å", "LaPd₃ ends, before relaxing and in one cell of its face, in Pd₂, LaPd at 1.5 Å, Pd₂ at 3.0 Å"], "other_endings": ["in the same DFT with LaPd₃ ending in Pd, LaPd at 1.5 Å, Pd₂ at 3.0 Å (the cut goes through a plane of Pd₂, and leaves it partly filled, with Pd), which ranks 0.52 J/m² behind: contact potential −0.43 eV and work of separation 3.41 J/m², with a bare work function of 3.31 eV for LaPd₃ and Pd–Nb nearest across (its joined cell's furthest atom, of Pd, moved 2.65 Å; less sure, for a rearranged joined cell and a rearranged bare slab)", "in the same DFT with Nb₃Sn ending in Sn, Nb₂ at 0.9 Å, Nb₂ at 1.9 Å, Nb₂ at 2.8 Å (the cut goes through a plane of Sn₂, and leaves it partly filled, with Sn), which ranks 0.53 J/m² behind: contact potential −0.36 eV and work of separation 3.48 J/m², with a bare work function of 4.54 eV for Nb₃Sn and Pd–Sn nearest across (its joined cell's furthest atom, of Pd, moved 2.38 Å; less sure, for a rearranged joined cell)"], "bonding": "shortest distance across 2.58 Å (Pd–Nb, the film's atom first); contacts within 1.17 times their covalent radii and 0.7 Å of both atoms' shortest: Pd–Nb 36.6 per nm² at 2.58–3.39 Å, La–Nb 3.8 per nm² at 2.97–3.56 Å", "structure": {"cell_A": [[0.0, 7.483, 0.0], [-10.582, 0.0, 0.0], [0.0, 0.0, 38.4]], "symbols": "Sn Sn Nb Nb Nb Nb Nb Nb Sn Sn Nb Nb Nb Nb Nb Nb Sn Sn Nb Nb Nb Nb Nb Nb Sn Sn Nb Nb Nb Nb Nb Nb Sn Sn Nb Nb Nb Nb Nb Nb Sn Sn Nb Nb Nb Nb Nb Nb Sn Sn Nb Nb Nb Nb Nb Nb Sn Sn Nb Nb Nb Nb Nb Nb La Pd Pd Pd La Pd Pd Pd La Pd Pd Pd La Pd Pd Pd La Pd Pd Pd La Pd Pd Pd La Pd Pd Pd La Pd Pd Pd La Pd Pd Pd La Pd Pd Pd La Pd Pd Pd La Pd Pd Pd", "substrate_atoms": 64, "positions_from_the_learned_potential_A": [[-5.29, 7.46, 6.58], [-2.65, 3.77, 6.59], [-2.65, 6.64, 7.5], [-5.3, 4.59, 7.5], [-3.97, 1.87, 8.44], [-1.32, 1.87, 8.44], [-2.65, 4.75, 9.34], [-5.3, 6.48, 9.33], [-5.29, 3.73, 10.31], [-2.65, 0.01, 10.31], [-2.65, 2.82, 11.19], [-5.29, 0.93, 11.19], [-3.97, 5.61, 12.15], [-1.32, 5.61, 12.15], [-2.65, 0.94, 13.08], [-5.29, 2.81, 13.08], [-5.29, 0.0, 14.02], [-2.65, 3.74, 14.02], [-2.65, 6.55, 14.95], [-5.29, 4.68, 14.95], [-3.97, 1.87, 15.88], [-1.31, 1.88, 15.88], [-2.63, 4.68, 16.82], [-5.3, 6.56, 16.83], [-5.28, 3.76, 17.67], [-2.67, 7.47, 17.69], [-2.69, 2.76, 18.72], [-5.33, 0.98, 18.7], [-3.83, 5.5, 19.81], [-1.16, 5.8, 19.53], [-2.85, 0.83, 20.38], [-5.63, 2.93, 20.37], [-10.58, 7.46, 6.58], [-7.94, 3.77, 6.59], [-7.94, 6.64, 7.5], [-0.01, 4.59, 7.5], [-9.26, 1.87, 8.44], [-6.61, 1.87, 8.44], [-7.94, 4.75, 9.34], [-0.0, 6.48, 9.33], [-0.0, 3.73, 10.31], [-7.94, 0.01, 10.31], [-7.94, 2.82, 11.19], [-0.0, 0.93, 11.19], [-9.26, 5.61, 12.15], [-6.61, 5.61, 12.15], [-7.94, 0.94, 13.08], [0.0, 2.81, 13.08], [0.0, 0.0, 14.02], [-7.94, 3.74, 14.02], [-7.94, 6.55, 14.95], [0.0, 4.68, 14.95], [-9.26, 1.87, 15.9], [-6.63, 1.85, 15.88], [-7.94, 4.66, 16.86], [-0.01, 6.56, 16.85], [-0.01, 3.75, 17.74], [-7.97, 7.47, 17.73], [-7.96, 2.73, 18.77], [-0.02, 1.01, 18.76], [-9.09, 5.46, 19.64], [-6.47, 5.68, 19.5], [-8.0, 0.69, 20.55], [-0.6, 3.09, 20.56], [-0.99, 2.95, 31.82], [-9.82, 5.43, 31.63], [-1.92, 5.38, 30.47], [-0.08, 0.5, 30.47], [-9.82, 5.44, 28.91], [-1.0, 2.94, 29.01], [-0.11, 0.45, 27.51], [-1.88, 5.43, 27.51], [-0.97, 2.95, 26.08], [-9.81, 5.44, 26.04], [-1.85, 5.45, 24.71], [-0.13, 0.45, 24.61], [-9.88, 5.49, 23.13], [-0.87, 2.84, 23.18], [-0.11, 0.48, 21.49], [-1.98, 5.35, 21.94], [-4.52, 5.44, 31.82], [-2.76, 0.45, 31.63], [-5.45, 0.39, 30.47], [-3.6, 3.0, 30.47], [-2.77, 0.45, 28.91], [-4.52, 5.43, 29.01], [-3.64, 2.95, 27.51], [-5.41, 0.44, 27.51], [-4.53, 5.43, 26.01], [-2.78, 0.46, 26.07], [-5.48, 0.39, 24.55], [-3.58, 2.97, 24.59], [-2.82, 0.38, 23.31], [-4.65, 5.38, 22.86], [-3.32, 3.11, 21.71], [-5.44, 0.19, 21.44], [-8.05, 0.45, 31.82], [-6.29, 2.94, 31.63], [-8.97, 2.89, 30.47], [-7.13, 5.49, 30.47], [-6.29, 2.94, 28.91], [-8.05, 0.45, 29.01], [-7.17, 5.44, 27.51], [-8.94, 2.94, 27.51], [-8.08, 0.45, 26.08], [-6.26, 2.91, 26.06], [-8.91, 2.99, 24.61], [-7.2, 5.42, 24.68], [-6.25, 2.96, 23.29], [-8.16, 0.59, 23.18], [-7.31, 5.68, 21.92], [-8.7, 3.08, 21.58]], "relaxed_positions_A": [[-5.29, 7.46, 6.58], [-2.65, 3.77, 6.59], [-2.65, 6.64, 7.5], [-5.3, 4.59, 7.5], [-3.97, 1.87, 8.44], [-1.32, 1.87, 8.44], [-2.65, 4.75, 9.34], [-5.3, 6.48, 9.33], [-5.29, 3.73, 10.31], [-2.65, 0.01, 10.31], [-2.65, 2.82, 11.19], [-5.29, 0.93, 11.19], [-3.97, 5.61, 12.15], [-1.32, 5.61, 12.15], [-2.65, 0.94, 13.08], [-5.29, 2.81, 13.08], [-5.29, 0.0, 14.02], [-2.65, 3.74, 14.02], [-2.65, 6.55, 14.95], [-5.29, 4.68, 14.95], [-3.98, 1.88, 15.84], [-1.33, 1.87, 15.88], [-2.68, 4.68, 16.83], [-5.35, 6.56, 16.8], [-5.32, 3.74, 17.66], [-2.7, 7.48, 17.67], [-2.73, 2.75, 18.72], [-5.34, 0.97, 18.72], [-3.86, 5.46, 19.75], [-1.23, 5.79, 19.52], [-3.04, 0.74, 20.4], [-5.72, 2.99, 20.36], [-10.58, 7.46, 6.58], [-7.94, 3.77, 6.59], [-7.94, 6.64, 7.5], [-0.01, 4.59, 7.5], [-9.26, 1.87, 8.44], [-6.61, 1.87, 8.44], [-7.94, 4.75, 9.34], [-0.0, 6.48, 9.33], [-0.0, 3.73, 10.31], [-7.94, 0.01, 10.31], [-7.94, 2.82, 11.19], [-0.0, 0.93, 11.19], [-9.26, 5.61, 12.15], [-6.61, 5.61, 12.15], [-7.94, 0.94, 13.08], [0.0, 2.81, 13.08], [0.0, 0.0, 14.02], [-7.94, 3.74, 14.02], [-7.94, 6.55, 14.95], [0.0, 4.68, 14.95], [-9.27, 1.88, 15.88], [-6.64, 1.85, 15.86], [-7.99, 4.68, 16.85], [-0.05, 6.56, 16.86], [-0.05, 3.73, 17.75], [-8.01, 7.49, 17.71], [-7.97, 2.74, 18.78], [-0.05, 0.98, 18.8], [-9.13, 5.45, 19.63], [-6.51, 5.7, 19.44], [-8.05, 0.63, 20.56], [-0.73, 3.11, 20.57], [-0.97, 2.96, 31.84], [-9.8, 5.44, 31.65], [-1.9, 5.39, 30.49], [-0.06, 0.51, 30.5], [-9.8, 5.45, 28.93], [-0.98, 2.95, 29.03], [-0.09, 0.46, 27.53], [-1.86, 5.44, 27.53], [-0.96, 2.95, 26.13], [-9.79, 5.45, 26.06], [-1.81, 5.44, 24.72], [-0.08, 0.47, 24.64], [-9.85, 5.49, 23.12], [-0.89, 2.89, 23.21], [-0.05, 0.61, 21.59], [-2.04, 5.31, 21.95], [-4.5, 5.45, 31.84], [-2.75, 0.45, 31.65], [-5.43, 0.4, 30.49], [-3.58, 3.01, 30.5], [-2.75, 0.46, 28.93], [-4.51, 5.44, 29.03], [-3.62, 2.96, 27.53], [-5.39, 0.45, 27.53], [-4.52, 5.44, 26.04], [-2.77, 0.47, 26.09], [-5.44, 0.41, 24.58], [-3.57, 2.97, 24.6], [-2.72, 0.39, 23.33], [-4.65, 5.44, 22.91], [-3.39, 3.07, 21.73], [-5.53, 0.29, 21.59], [-8.03, 0.46, 31.84], [-6.27, 2.95, 31.65], [-8.95, 2.89, 30.49], [-7.11, 5.5, 30.5], [-6.27, 2.95, 28.93], [-8.03, 0.45, 29.03], [-7.15, 5.45, 27.53], [-8.92, 2.95, 27.53], [-8.04, 0.46, 26.12], [-6.25, 2.93, 26.08], [-8.92, 2.97, 24.63], [-7.2, 5.45, 24.69], [-6.27, 2.97, 23.33], [-8.12, 0.56, 23.19], [-7.27, 5.62, 21.91], [-8.77, 3.03, 21.62]], "largest_force_eV_per_A": 0.069}, "run_times": ["structure search with the learned potential PET-MAD and D3 (112 atoms): 361 s on 16 vCPUs (AMD EPYC).", "r²SCAN+rVV10 relaxation of a slab in our DFT code, 7 runs (48 to 112 atoms): 30 to 295 s each on 16 vCPUs (AMD EPYC, Intel Xeon).", "r²SCAN+rVV10 single point of a slab in our DFT code, 7 runs (48 to 112 atoms): 67 to 725 s each on 16 vCPUs (AMD EPYC, Intel Xeon)."]}